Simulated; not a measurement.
{"what": "The passage of one Pb atom through monolayer h-BN with a six-atom hole (one ring) whose 6 rim atoms each carry one H.", "series": ["Metals through monolayer h-BN with a six-atom hole (one ring) whose 6 rim atoms each carry one H (the metal changes)", "Pb through openings in monolayer h-BN (the opening changes)", "Pb through sheets with a six-atom hole (one ring) whose 6 rim atoms each carry one H (the sheet changes)"], "method": "Plane-wave PAW DFT in our DFT code, with a smooth cutoff about 510 eV, Gaussian smearing of 0.01 eV, a dipole correction and a search for lower electronic states at each minimum and top. Structures, and every value that names no other method, are from r²SCAN+rVV10 on Γ alone, at its own lattice constant. The values of HSE06+rVV10, rev-vdW-DF2, RPBE are single points at those structures, and not their own minima or saddles. HSE06's rVV10 has our DFT code's own fitted damping. RPBE has no dispersion. The periodic cell is neutral, with one guest, and the sheet free-standing, with no substrate, metal film or field. Energies are static, with no zero-point or thermal terms, and with collinear spin and no spin–orbit coupling.", "search": "The learned potential PET-MAD-S 1.6 proposed the structures: it dropped the atom on up to ten spots of each face (or of one, where they're alike) and put it at 16 random places in the sheet, all within 3.5 Å of the defect's middle, and relaxed 12 ways through, of which 3 had their minima relaxed in DFT. The minima and tops given here were then relaxed in r²SCAN+rVV10, with every atom free and the cell fixed, the tops by a climbing elastic band. The atom was also dropped into the widest channel in r²SCAN+rVV10 itself. The path is the lowest over all those hops, which may be joined through copies by symmetry. Hops that looked far lower than the highest weren't climbed. No path was tried on which the atom stays behind in place of one of the sheet's, so a lower route may exist.", "lab_check": "The barriers are unchecked, as we found no measured one for a metal's passage through a known opening. Against related measurements, mostly on supported sheets or bulk crystals, r²SCAN+rVV10 missed two of our marks. Taking a top under the free atom's energy plus 0.3 eV as passable, it gave 4 of 5 reported outcomes (3 of them inferred with DFT's help), but not the only one that was blocked, Au at bilayer silica. For K on graphene it gave a binding 46% (0.46 eV) stronger, and a height just over 7% lower, than those on graphite, against marks of 25% and 7%. It met our marks on 6 bond lengths in graphene's holes (1.2% off on average; 4 are EXAFS fits of N-doped carbon powders) and on adatoms' sites and magnetism (5 of 6 right, but not Co's site).", "known_errors": "The search can miss a lower path or minimum. A second one, with other random starts and twice the effort, moved 5 of 58 random cases' barriers by over 0.1 eV: one down by 0.4 eV (53%), and four up by 8 to 14%. Another learned potential led DFT to a barrier over 0.1 eV lower in 2 of 27 (by 4 to 5%), and to such a deeper minimum in 1 of 28 (by 7% of its binding). Cells about twice as large moved 10 barriers by 0.05 eV on average (1.5% of their mean, but 45% of the smallest), and their binding energies by up to 7%, though the cases that depend most on the k-mesh weren't among them. In 4 cases VASP, on the same structures, differed by up to 0.02 eV in the barrier (at most 8%) and up to 0.13 eV in the binding energy (29% of that one).", "definitions": "A minimum counts if the guest has pulled none of the sheet's atoms from its place and lies within 4.3 Å of the defect's axis, or else only where no other was found. A landing is the lowest such one that an atom dropped from that side relaxed into, which can lie within the sheet, or at which the proposed paths stopped at over 0.5 Å from the middle on that side, if the way from there has the same top. A barrier is the path's top over that landing, so it leaves out the energy to get away again afterwards. The binding energy is the free atom's and the empty sheet's, less that of the deepest minimum that counts, which needn't lie on the path. A height is over the sheet's middle plane, as that lies about the atom. The solid metal is fcc Pb.", "empty_sheet": {"cell": "B33N33H6", "unstrained_lattice_constant_A": 2.499, "faces_are_alike": true, "widest_straight_channel_radius_to_the_nuclei_A": 1.73, "buckling_A": 0.03, "cell_moment_muB": {"r²SCAN+rVV10": 0.0, "HSE06+rVV10": 0.0, "rev-vdW-DF2": 0.0, "RPBE": 0.0}, "highest_filled_and_lowest_empty_level_from_the_upper_vacuum_eV": {"r²SCAN+rVV10": [-6.09, -1.19], "HSE06+rVV10": [-6.64, -1.07]}, "about": "This is the lowest form that was found from starts near the plain cut. One whose atoms have hopped to other sites could be lower.", "largest_move_as_the_opening_relaxed_A": 0.18}, "free_atom_moment_muB": {"r²SCAN+rVV10": 2.0, "HSE06+rVV10": 2.0, "rev-vdW-DF2": 2.0, "RPBE": 2.0}, "outcome": "In r²SCAN+rVV10 the cell's moment is 2 μB at the upper landing and 0 at the top, so the barrier assumes that the spin changes freely on the way.", "energies": {"barrier_from_above_eV": {"r²SCAN+rVV10": 1.32, "HSE06+rVV10": 1.34, "rev-vdW-DF2": 1.09, "RPBE": 1.29}, "binding_energy_eV": {"r²SCAN+rVV10": 0.64, "HSE06+rVV10": 0.6, "rev-vdW-DF2": 0.6, "RPBE": 0.14}, "top_over_the_free_atom_eV": {"r²SCAN+rVV10": 0.68, "HSE06+rVV10": 0.74, "rev-vdW-DF2": 0.49, "RPBE": 1.15}, "deepest_minimum_over_the_solid_metal_eV": {"r²SCAN+rVV10": 2.46}, "top_over_the_solid_metal_eV": {"r²SCAN+rVV10": 3.78}, "deepest_minimum_over_an_adatom_on_the_perfect_sheet_eV": {"r²SCAN+rVV10": -0.11, "HSE06+rVV10": -0.09, "rev-vdW-DF2": -0.11, "RPBE": -0.12}, "top_over_an_adatom_on_the_perfect_sheet_eV": {"r²SCAN+rVV10": 1.21, "HSE06+rVV10": 1.25, "rev-vdW-DF2": 0.97, "RPBE": 1.17}}, "agreement": {"barrier_from_above": "The 4 functionals span 0.25 eV (19% of r²SCAN+rVV10's value), and agree on the sign.", "binding_energy": "The 4 functionals span 0.50 eV (78% of r²SCAN+rVV10's value), and agree on the sign.", "top_over_the_free_atom": "The 4 functionals span 0.66 eV (97% of r²SCAN+rVV10's value), and agree on the sign."}, "rates": {"about": "log₁₀ of the passages a second of an atom at the upper landing, by Arrhenius's law with an assumed, and not calculated, attempt frequency of 10¹³ per second. It leaves out getting away on the far side, and the atom's leaving by easier ways.", "at_100_C": {"r²SCAN+rVV10": -4.8, "HSE06+rVV10": -5.1, "rev-vdW-DF2": -1.7, "RPBE": -4.4, "spread_in_decades": 3.4}, "at_400_C": {"r²SCAN+rVV10": 3.1, "HSE06+rVV10": 3.0, "rev-vdW-DF2": 4.8, "RPBE": 3.3, "spread_in_decades": 1.9}}, "landing_from_above": {"height_A": 2.62, "nearest_neighbours_A": {"N": [2.67]}, "guest_hirshfeld_moment_muB": 1.67, "guest_bader_charge_e": 0.03, "largest_move_of_a_sheet_atom_A": 0.36, "cell_moment_muB": {"r²SCAN+rVV10": 2.0, "HSE06+rVV10": 2.0, "rev-vdW-DF2": 2.0, "RPBE": 2.0}, "highest_filled_and_lowest_empty_level_from_the_upper_vacuum_eV": {"r²SCAN+rVV10": [-3.87, -2.3], "HSE06+rVV10": [-4.08, -2.19]}}, "top_of_the_path": {"height_A": 0.1, "nearest_neighbours_A": {"H": [2.1, 2.29, 2.35], "N": [2.63], "B": [2.7]}, "guest_hirshfeld_moment_muB": 0.0, "guest_bader_charge_e": 0.28, "largest_move_of_a_sheet_atom_A": 1.54, "cell_moment_muB": {"r²SCAN+rVV10": 0.0, "HSE06+rVV10": 0.0, "rev-vdW-DF2": 0.0, "RPBE": 0.0}, "highest_filled_and_lowest_empty_level_from_the_upper_vacuum_eV": {"r²SCAN+rVV10": [-3.75, -1.91], "HSE06+rVV10": [-4.0, -1.75]}, "energy_of_bending_the_sheet_alone_eV": 1.47}, "path": {"about": "From above to below, in r²SCAN+rVV10. Energies count from the landing from above, and the images' include the smearing's entropy.", "steps": [{"minimum_eV": 0.0, "height_A": 2.62, "nearest_neighbours_A": {"N": [2.67]}}, {"hop": "climbed", "top_eV": 1.23, "images_height_A": [2.62, 2.48, 2.54, 2.53, 1.71, 1.46, 1.27, 0.72, 0.76], "images_eV": [0.0, 0.07, 0.22, 0.37, 0.95, 0.8, 0.92, 1.23, 1.22], "images_cell_moment_muB": [2.0, 2.0, 2.0, 2.0, 0.0, 0.0, 0.0, 0.0, 0.0], "its_dips_relaxed": [{"minimum_eV": 0.79, "height_A": 1.46, "nearest_neighbours_A": {"H": [2.02], "B": [2.41]}}]}, {"minimum_eV": 1.22, "height_A": 0.76, "nearest_neighbours_A": {"H": [2.11], "B": [2.44]}}, {"hop": "climbed", "top_eV": 1.32, "images_height_A": [0.76, 0.1, -0.95, -1.43, -1.45, -2.24, -2.51, -2.39, -2.62], "images_eV": [1.22, 1.32, 1.12, 0.82, 0.8, 0.58, 0.22, 0.14, 0.0], "images_cell_moment_muB": [0.0, 0.0, 0.0, 0.0, 0.0, 2.0, 2.0, 2.0, 2.0]}, {"minimum_eV": 0.0, "height_A": -2.62, "nearest_neighbours_A": {"N": [2.67]}}], "crosses_this_far_from_the_axis_A": 0.4, "higher_paths_tops_eV": [1.35, 1.35]}, "structures": {"about": "Cartesian positions in Å, from r²SCAN+rVV10, of the guest and of 24 of the sheet's atoms about its way.", "cell": [[14.996, 0.0, 0.0], [-7.498, 12.987, 0.0], [0.0, 0.0, 14.0]], "empty": ["B -1.25 3.62 0.00", "N 0.00 2.95 0.00", "B 2.51 -2.89 0.01", "N 2.56 -1.48 0.01", "B 2.53 1.46 0.01", "N 3.75 0.73 0.01", "B 1.25 3.62 0.00", "N 2.51 2.89 0.01", "B 3.76 -0.72 0.01", "N -3.75 0.73 -0.01", "B -2.51 -2.89 -0.01", "N -1.25 -3.62 -0.01", "B -3.76 -0.72 -0.01", "N -2.56 -1.48 -0.02", "B -2.53 1.46 -0.01", "N -2.51 2.89 0.00", "B 0.00 -2.92 0.00", "N 1.25 -3.62 0.00", "H 0.00 -1.73 -0.01", "H -1.69 -0.97 -0.02", "H -1.50 0.86 -0.01", "H 0.00 1.95 0.01", "H 1.50 0.86 0.01", "H 1.69 -0.97 0.02"], "landing_from_above": ["Pb 1.97 -1.09 2.56", "B -1.25 3.61 0.05", "N 0.00 2.95 0.01", "B 2.50 -2.91 -0.06", "N 2.54 -1.47 -0.02", "B 2.53 1.46 -0.19", "N 3.76 0.73 -0.16", "B 1.25 3.62 -0.04", "N 2.51 2.89 -0.11", "B 3.77 -0.71 -0.08", "N -3.75 0.73 0.14", "B -2.51 -2.89 0.06", "N -1.25 -3.61 -0.01", "B -3.76 -0.73 0.13", "N -2.55 -1.48 0.15", "B -2.53 1.46 0.14", "N -2.51 2.89 0.10", "B 0.00 -2.92 -0.10", "N 1.25 -3.62 -0.10", "H -0.01 -1.73 -0.24", "H -1.68 -0.98 0.20", "H -1.49 0.86 0.17", "H 0.00 1.94 0.04", "H 1.50 0.87 -0.34", "H 1.69 -0.98 -0.26"], "top_of_the_path": ["Pb 0.38 -0.13 0.19", "B -1.26 3.64 -0.54", "N 0.01 3.02 -0.76", "B 2.51 -2.92 0.52", "N 2.59 -1.47 0.71", "B 2.54 1.45 -0.21", "N 3.75 0.72 0.17", "B 1.26 3.63 -0.42", "N 2.50 2.89 -0.25", "B 3.78 -0.71 0.35", "N -3.77 0.73 -0.34", "B -2.52 -2.89 0.13", "N -1.26 -3.60 0.33", "B -3.76 -0.72 -0.18", "N -2.56 -1.49 -0.13", "B -2.58 1.48 -0.60", "N -2.53 2.91 -0.53", "B -0.02 -2.96 0.68", "N 1.25 -3.63 0.53", "H -0.07 -1.99 1.43", "H -1.69 -1.08 -0.43", "H -1.60 0.89 -0.92", "H 0.01 2.07 -1.12", "H 1.81 0.84 -1.02", "H 2.08 -1.07 1.50"]}, "run_times": ["relaxation with r²SCAN+rVV10 in our DFT code (2 atoms): 4 s on 8 vCPUs (AMD EPYC).", "starting structures, relaxed by the learned potential PET-MAD-S 1.6 (72 atoms): 82 s on 4 vCPUs (AMD EPYC).", "r²SCAN+rVV10 relaxations in our DFT code, with searches for lower electronic states, 14 runs (72 to 73 atoms): 33 to 426 s each on 16 vCPUs (AMD EPYC, AMD EPYC 9755, Intel Xeon).", "a search for resting places and paths, by the learned potential PET-MAD-S 1.6 (73 atoms): 1,113 s on 8 vCPUs (Intel Xeon).", "r²SCAN+rVV10 climbing elastic band in our DFT code, with a search for lower electronic states at its top, 6 runs (73 atoms): 1,206 to 2,846 s each on 16 vCPUs (AMD EPYC, Intel Xeon).", "single points in our DFT code, with searches for lower electronic states, by r²SCAN+rVV10, rev-vdW-DF2, RPBE, 4 runs (1 to 73 atoms): 76 to 259 s each on 16 vCPUs (AMD EPYC).", "HSE06+rVV10 single point in our DFT code, started from r²SCAN+rVV10's, with searches for lower electronic states, 2 runs (73 atoms): 23 to 59 s each on one H100.", "single points in our DFT code, with searches for lower electronic states, by r²SCAN+rVV10 (72 atoms): 25 s on 16 vCPUs (AMD EPYC).", "HSE06+rVV10 single point in our DFT code, started from r²SCAN+rVV10's, with searches for lower electronic states, 2 runs (1 to 72 atoms): 22 to 31 s each on one H200.", "r²SCAN+rVV10 relaxation of the solid metal in our DFT code (1 atoms): 18 s on 8 vCPUs (AMD EPYC)."]}